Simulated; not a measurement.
{"formula": "Rb3K3CdBr8", "space_group": "R-3m", "property": "spin–orbit splittings at the band edges", "method": {"name": "r²SCAN with spin–orbit coupling", "program": "dft", "known_error": "In our tests on 11 semiconductors with no atom heavier than tellurium, r²SCAN's split-off energies were typically 5% under the measured ones (in Carrier and Wei, arXiv:cond-mat/0403409), while its gaps are usually too narrow, and its spin splittings have had only one test against measurement (Sakano et al., arXiv:1205.3005)."}, "notes": ["The bands, and so the gap, were made self-consistent with spin–orbit coupling, with no atom moved.", "The crystal has an inversion, which with time reversal keeps every level twofold, so no band's spins are split.", "Coordinates of k are in the reciprocal axes of the conventional cell.", "The remaining notes are on the crystal's structure and ground state.", "The gap of a halide in r²SCAN+rVV10 is typically 25 to 35% too narrow, by our tests."], "structure": {"cell": {"a": 9.248, "c": 23.42}, "sites": [["Rb", "9d", 0.5, 0, 0.5], ["K", "9e", 0.5, 0, 0], ["Cd", "3a", 0, 0, 0], ["Br", "6c", 0, 0, 0.2545], ["Br", "18h", 0.1448, 0.8552, 0.0687]], "relaxed_in": "r²SCAN+rVV10", "starting_structure": "a calculated one from the Alexandria database"}, "values": {"r²SCAN_gap_without_the_coupling_eV": 4.05, "r²SCAN_gap_with_the_coupling_eV": 3.97, "valence_top_at": "zone-boundary point k = (0, 0.5, 1)", "conduction_bottom_at": "Γ", "valence_spin_splitting_meV": 0, "valence_spin_splitting_coefficient_α_eV_Å": 0, "conduction_spin_splitting_meV": 0, "conduction_spin_splitting_coefficient_α_eV_Å": 0}, "ground_state": {"method": "r²SCAN+rVV10", "program": "dft", "energy_above_hull_meV_per_atom": 32, "magnetic_order": "none"}, "notes_on_the_results": {"notes": ["Without the coupling, neither edge is a threefold level that lies clear of the other bands, so no split-off energy is given."]}, "run_times": {"this_property": ["r²SCAN single point, 2 runs (15 atoms): 13 s (16 k-points) and 23 s (4×4×4 k-mesh) on 4 vCPUs (Intel Xeon).", "r²SCAN single point with band energies (15 atoms, 16 k-points, bands at 30 k-points): 5 s on 16 vCPUs (AMD EPYC).", "r²SCAN single point with band energies (15 atoms, 16 k-points, bands at 21 k-points): 17 s on 4 vCPUs (Intel Xeon).", "r²SCAN+SOC single point with band energies (15 atoms, 16 k-points, with a search for the band edges over many further k-points): 12 s on 16 vCPUs (AMD EPYC).", "Together these used 8.1 vCPU-minutes."]}}